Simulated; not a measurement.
{"formula": "NiV2(NH3)2O6", "space_group": "Pnma", "property": "magnetic ground state among collinear orders", "method": {"name": "r²SCAN+U (U = 2.4 eV on Ni and 1 eV on V)", "program": "dft", "known_error": "On oxides and halides with a U in our tests, it told rightly whether a magnet has a net moment or is an antiferromagnet in 158 of 184, missed measured ordered moments by 0.3 μB on average, and gave an order to 10 of 11 that really have none. Its competing phases and elements may have used any of our builds. Put on one zero, their energies agreed within 0.13 meV per atom in nine of ten, but about one magnetic run in fifty ended in another state."}, "notes": ["The moments are spins alone, and a site's is that within a sphere whose radius is about 0.4 of its atom's shortest bond.", "In our tests on oxides of divalent Mn or Ni, the gap in r²SCAN with a U was mostly too narrow, by up to 1.8 eV."], "caution": "Some of these results are doubtful; see the notes after them.", "structure": {"cell": {"a": 5.616, "b": 11.029, "c": 12.021}, "sites": [["Ni", "4c", 0.0091, 0.25, 0.0377], ["V", "8d", 0.1826, 0.5295, 0.1637], ["O", "8d", 0.0612, 0.0641, 0.7468], ["O", "8d", 0.1704, 0.6164, 0.053], ["O", "8d", 0.1796, 0.1157, 0.13], ["N", "4c", 0.2319, 0.25, 0.3506], ["N", "4c", 0.2814, 0.25, 0.9227], ["H", "4c", 0.0661, 0.25, 0.3844], ["H", "4c", 0.4521, 0.25, 0.9507], ["H", "8d", 0.2332, 0.6766, 0.3721], ["H", "8d", 0.237, 0.1778, 0.2981]], "relaxed_in": "r²SCAN+U (U = 2.4 eV on Ni and 1 eV on V)", "starting_structure": "a calculated one from the Materials Project"}, "values": {"magnetic_order": "ferromagnetic", "kind_of_order_is_decided_in_this_method": false, "net_moment_μB_per_formula_unit": 2.0, "magnetisation_T": 0.13, "site_moments_μB": {"Ni": 1.69, "V": 0.04}, "list_of_orders": [{"order": "parallel spins", "energy_meV_per_magnetic_atom": 0}, {"order": "spins opposed in none of the Ni–Ni pairs at 5.59 Å, all at 5.62 Å and half at 5.83 Å", "energy_meV_per_magnetic_atom": 0.2}, {"order": "spins opposed in none of the Ni–Ni pairs at 5.59 Å, none at 5.62 Å and all at 5.83 Å", "energy_meV_per_magnetic_atom": 0.3}, {"order": "spins opposed in half of the Ni–Ni pairs at 5.59 Å, none at 5.62 Å and none at 5.83 Å", "energy_meV_per_magnetic_atom": 0.6}, {"order": "spins opposed in all of the Ni–Ni pairs at 5.59 Å, none at 5.62 Å and all at 5.83 Å", "energy_meV_per_magnetic_atom": 1.1}]}, "ground_state": {"method": "r²SCAN+U", "program": "dft", "energy_above_hull_meV_per_atom": 22}, "notes_on_the_results": {"notes": ["By their coarse meshes of k-points, the list's energies can be several meV off.", "The magnetic order is undecided, since the lowest states are too close to rank with confidence. One of them has opposed spins and no net moment, and the values are for another.", "This is the lowest state found from 13 collinear starts. The list's distances and energies, per Ni, are from rougher runs with fewer k-points, on the structure relaxed from parallel spins. With the full k-points, and relaxed only where that promised a gain, the best other state of short period (spins opposed in none of the pairs at 5.59 Å, none at 5.62 Å and all at 5.83 Å) lies 0.3 meV per Ni higher. An order that turns over less often, as with two layers up and two down, or unevenly, as with one spin in four, lies closer to parallel spins, at +0.2 meV per Ni with the full k-points, but isn't counted as the best other state. The gap depends on the order: in r²SCAN+U and on the same k-points, another state, with opposed spins and no net moment, has a gap that is 0.05 eV wider. The list leaves out further states, from +0.6 up."]}}